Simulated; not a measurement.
{"material": "amorphous Al₀.₅Ge₀.₅O₁.₂₇N₀.₃₂ on GaN", "family": "amorphous insulators on GaN and silicon carbide", "design": {"channel": "GaN", "host": "Al", "guest": "Ge", "share": 0.5, "nitrogen": 0.2}, "what": "one cell of amorphous Al₀.₅Ge₀.₅O₁.₂₇N₀.₃₂", "formula": "Al23Ge23N15O58", "method": "Quenched from the melt with the learned potential PET-MAD, which also gave the vibrations, and relaxed with its cell in r²SCAN (our DFT code). The gap with vibrations is from one snapshot, so its difference from the gap at rest is noisy. A gap is at Γ. It passes over one filled level for every 20 anions, and up to as many empty ones that are spread over fewer than ten atoms. The optical permittivity is from r²SCAN in VASP.", "check_against_measurements": {"summary": "Barriers for holes were compared with 18 photoemission values from three groups, mostly of simple oxides on GaN. A change of insulator within one group's values was 0.63 eV off, against 1.03 eV for predicting no change, but among the metal oxides alone it was hardly better than predicting no change. Barriers for electrons failed the same check (1.6 eV off, no better than no change), and oxynitrides, the interface's own dipole and the other properties are unchecked.", "properties": {"barrier for holes": {"bar": "missed, with an error in a change of 0.63 eV, where 0.5 was allowed and predicting no change gives 1.03", "least_change_taken_as_resolved": "0.65 eV"}}, "failed": {"barrier for electrons": "an error in a change of 1.63 eV, against a bar of 0.50 and 1.60 for predicting no change"}}, "known_limit": "Against 12 measured cases on GaN and SiC, ten of this method's conduction edges were within about 0.8 eV, as often high as low. MgO's was about 3 eV too low, and that of an oxide of Al and Ti 1.5 eV too high. So a change in the barrier for electrons between insulators was no better than predicting none.", "caveats": ["By our own rule, a cell is partly crystallised if its cations' strongest Bragg peak is over half a perfect crystal's. Glassy ones have 0.15 to 0.4 of it, and some lie between.", "The hybrid's gaps of these glasses can miss those of real films by about 2 eV either way. Silica's is 9.9 eV against a measured 8.9 (Afanas'ev and Stesmans, 2000), and MgO's barriers on GaN are 2.3 eV for holes and 0.1 for electrons, against a measured 1.2 and 2.8 (Supardan and colleagues, 2019)."], "quench_ps": 14.1, "partly_crystallised": false, "density_g_cm3": 3.548, "optical_permittivity_zz": 3.004, "gap_ev": {"r2scan": 2.754, "hse06": 3.743, "dielectric_dependent_pbe0": 5.25, "dielectric_dependent_pbe0_with_vibrations": 4.803}, "cations": {"Al": {"anions_around": 4.348, "median_bond_angstrom": 1.811}, "Ge": {"anions_around": 4.13, "median_bond_angstrom": 1.803}}, "largest_force_left_ev_angstrom": 0.022, "structure_from_learned_potential": {"lattice_angstrom": [[11.719, 0.0, 0.0], [0.0, 11.719, 0.0], [0.0, 0.0, 11.719]], "sites_fractional": [["Al", 0.304, 0.5079, 0.953], ["N", 0.284, 0.0715, 0.9643], ["Al", 0.9476, 0.1882, 0.496], ["O", 0.6744, 0.7666, 0.1589], ["O", 0.2636, 0.5874, 0.0694], ["O", 0.1387, 0.9119, 0.8356], ["O", 0.2717, 0.8214, 0.0224], ["Al", 0.3704, 0.6806, 0.7269], ["O", 0.6542, 0.5777, 0.9267], ["Al", 0.8556, 0.7877, 0.402], ["N", 0.1434, 0.2513, 0.3128], ["Ge", 0.5867, 0.2831, 0.4481], ["N", 0.9538, 0.3415, 0.4359], ["N", 0.7777, 0.6476, 0.743], ["Ge", 0.2031, 0.9478, 0.9849], ["N", 0.1396, 0.7507, 0.2232], ["O", 0.5834, 0.9999, 0.2002], ["O", 0.485, 0.9617, 0.8236], ["O", 0.7228, 0.3087, 0.5158], ["O", 0.5927, 0.8915, 0.6528], ["O", 0.9369, 0.7228, 0.514], ["O", 0.5151, 0.4117, 0.4667], ["O", 0.5172, 0.7113, 0.774], ["O", 0.7408, 0.525, 0.1333], ["O", 0.0108, 0.297, 0.816], ["Al", 0.0791, 0.9499, 0.4789], ["Ge", 0.5222, 0.1356, 0.2261], ["O", 0.495, 0.1794, 0.0891], ["Al", 0.948, 0.006, 0.053], ["Al", 0.5402, 0.5702, 0.826], ["Ge", 0.7679, 0.2543, 0.6576], ["O", 0.8628, 0.9829, 0.1705], ["Ge", 0.4801, 0.303, 0.0082], ["O", 0.586, 0.262, 0.2983], ["O", 0.6871, 0.8295, 0.8921], ["O", 0.7695, 0.2316, 0.1687], ["Ge", 0.1454, 0.3317, 0.8725], ["Ge", 0.7901, 0.6692, 0.1575], ["O", 0.0969, 0.4847, 0.2831], ["O", 0.9402, 0.1457, 0.0027], ["O", 0.5856, 0.3921, 0.1052], ["Al", 0.1021, 0.5994, 0.7923], ["Al", 0.0747, 0.4169, 0.1371], ["O", 0.9568, 0.3235, 0.1728], ["Ge", 0.0352, 0.6329, 0.2319], ["O", 0.2973, 0.1515, 0.5108], ["N", 0.8652, 0.1443, 0.37], ["N", 0.9738, 0.9056, 0.3678], ["Ge", 0.6349, 0.8721, 0.2577], ["O", 0.9656, 0.5227, 0.8645], ["Al", 0.7466, 0.6999, 0.8904], ["O", 0.3691, 0.0864, 0.7034], ["O", 0.5503, 0.788, 0.3659], ["O", 0.3515, 0.8406, 0.6839], ["Al", 0.449, 0.9543, 0.66], ["Al", 0.4263, 0.0853, 0.455], ["Ge", 0.469, 0.4609, 0.602], ["Ge", 0.6871, 0.447, 0.0018], ["Al", 0.5817, 0.8476, 0.7978], ["Al", 0.5434, 0.3036, 0.7721], ["N", 0.38, 0.5826, 0.5993], ["O", 0.5382, 0.1636, 0.5124], ["Ge", 0.2663, 0.7193, 0.1337], ["Al", 0.9711, 0.6208, 0.9775], ["Al", 0.207, 0.8423, 0.7176], ["O", 0.2294, 0.2558, 0.7772], ["O", 0.1264, 0.338, 0.0201], ["O", 0.4266, 0.3238, 0.6687], ["O", 0.8754, 0.163, 0.6232], ["N", 0.213, 0.4163, 0.5062], ["O", 0.0449, 0.7115, 0.8872], ["O", 0.7656, 0.4005, 0.322], ["N", 0.8197, 0.3927, 0.7064], ["O", 0.7441, 0.7817, 0.5291], ["N", 0.7366, 0.9099, 0.3671], ["O", 0.1815, 0.9872, 0.3598], ["O", 0.9265, 0.9105, 0.9496], ["O", 0.4681, 0.9532, 0.5049], ["O", 0.3573, 0.3797, 0.006], ["Ge", 0.2736, 0.556, 0.4848], ["N", 0.0159, 0.5561, 0.1028], ["Ge", 0.4699, 0.6617, 0.3063], ["Ge", 0.8434, 0.741, 0.6393], ["Ge", 0.8632, 0.2757, 0.289], ["O", 0.6496, 0.2102, 0.7292], ["O", 0.766, 0.5415, 0.527], ["Ge", 0.901, 0.3933, 0.8354], ["Ge", 0.7337, 0.5187, 0.6708], ["O", 0.919, 0.8431, 0.7144], ["O", 0.395, 0.5658, 0.8506], ["O", 0.2201, 0.695, 0.753], ["O", 0.0966, 0.9683, 0.1055], ["O", 0.0376, 0.6034, 0.6623], ["O", 0.4055, 0.7374, 0.1937], ["O", 0.8384, 0.6847, 0.0106], ["O", 0.3601, 0.581, 0.3609], ["O", 0.0726, 0.1005, 0.5089], ["Al", 0.9949, 0.8484, 0.8422], ["Al", 0.0769, 0.701, 0.5623], ["O", 0.5743, 0.3782, 0.9048], ["N", 0.8111, 0.3615, 0.9603], ["Ge", 0.8558, 0.0028, 0.3157], ["N", 0.8873, 0.6854, 0.2766], ["Al", 0.3093, 0.2229, 0.6562], ["O", 0.5804, 0.5666, 0.286], ["Al", 0.8208, 0.4232, 0.4619], ["Al", 0.0969, 0.9014, 0.2509], ["Ge", 0.8681, 0.2569, 0.0596], ["Al", 0.6474, 0.4469, 0.2351], ["N", 0.5858, 0.4732, 0.7057], ["O", 0.4051, 0.1079, 0.311], ["O", 0.176, 0.6662, 0.4629], ["O", 0.4662, 0.21, 0.8742], ["Al", 0.6152, 0.8666, 0.5025], ["Ge", 0.3917, 0.0765, 0.8614], ["O", 0.1861, 0.4817, 0.8548], ["Ge", 0.1114, 0.3778, 0.3992], ["Ge", 0.1875, 0.1408, 0.3987], ["O", 0.1223, 0.8552, 0.5895]]}, "structure_after_r2scan": {"lattice_angstrom": [[11.976, 0.179, -0.123], [0.179, 11.351, -0.211], [-0.123, -0.211, 11.813]], "sites_fractional": [["Al", 0.3018, 0.5058, 0.9544], ["N", 0.2848, 0.0831, 0.9526], ["Al", 0.9514, 0.1954, 0.4979], ["O", 0.6714, 0.75, 0.1595], ["O", 0.2689, 0.5897, 0.0729], ["O", 0.1327, 0.9167, 0.8399], ["O", 0.2844, 0.8233, 0.0183], ["Al", 0.3641, 0.6764, 0.7392], ["O", 0.657, 0.5809, 0.9264], ["Al", 0.8616, 0.7878, 0.403], ["N", 0.1359, 0.2509, 0.311], ["Ge", 0.589, 0.2846, 0.4422], ["N", 0.9533, 0.3528, 0.4367], ["N", 0.769, 0.6606, 0.7428], ["Ge", 0.2156, 0.9542, 0.9789], ["N", 0.1361, 0.7597, 0.2146], ["O", 0.5853, 0.9947, 0.1995], ["O", 0.4809, 0.9639, 0.8206], ["O", 0.7214, 0.3107, 0.5116], ["O", 0.5723, 0.8617, 0.6582], ["O", 0.9228, 0.713, 0.5223], ["O", 0.509, 0.4124, 0.4666], ["O", 0.5036, 0.7055, 0.7968], ["O", 0.741, 0.515, 0.1347], ["O", 0.011, 0.2905, 0.8132], ["Al", 0.0854, 0.9509, 0.4851], ["Ge", 0.5195, 0.1347, 0.2211], ["O", 0.4916, 0.1751, 0.085], ["Al", 0.9739, 0.0098, 0.051], ["Al", 0.5338, 0.5571, 0.8383], ["Ge", 0.7649, 0.2526, 0.6514], ["O", 0.9497, 0.9842, 0.194], ["Ge", 0.4836, 0.3027, 0.0045], ["O", 0.5871, 0.2686, 0.2909], ["O", 0.6793, 0.8378, 0.8999], ["O", 0.7783, 0.2285, 0.1674], ["Ge", 0.1427, 0.3253, 0.8728], ["Ge", 0.7958, 0.6603, 0.1592], ["O", 0.1003, 0.4856, 0.2808], ["O", 0.9436, 0.1462, 0.9985], ["O", 0.5946, 0.3799, 0.0942], ["Al", 0.1034, 0.5995, 0.7953], ["Al", 0.0789, 0.4085, 0.1368], ["O", 0.9572, 0.3269, 0.172], ["Ge", 0.0418, 0.6345, 0.2276], ["O", 0.3004, 0.153, 0.5047], ["N", 0.8709, 0.1492, 0.3704], ["N", 0.9769, 0.8997, 0.3896], ["Ge", 0.6408, 0.8655, 0.2576], ["O", 0.9596, 0.5232, 0.8603], ["Al", 0.7447, 0.7056, 0.896], ["O", 0.3689, 0.0905, 0.6978], ["O", 0.5596, 0.7852, 0.3674], ["O", 0.3403, 0.8396, 0.6885], ["Al", 0.4393, 0.9465, 0.6622], ["Al", 0.4287, 0.0853, 0.4508], ["Ge", 0.4659, 0.4634, 0.602], ["Ge", 0.6892, 0.4468, 0.9982], ["Al", 0.5719, 0.8407, 0.8069], ["Al", 0.5443, 0.3042, 0.766], ["N", 0.3738, 0.5876, 0.6025], ["O", 0.5479, 0.1574, 0.4966], ["Ge", 0.2653, 0.7293, 0.1332], ["Al", 0.9723, 0.6208, 0.9773], ["Al", 0.2003, 0.842, 0.7231], ["O", 0.2285, 0.2593, 0.7702], ["O", 0.1301, 0.3247, 0.0197], ["O", 0.4263, 0.3237, 0.6655], ["O", 0.8765, 0.1624, 0.6173], ["N", 0.2175, 0.4152, 0.5022], ["O", 0.0433, 0.7124, 0.891], ["O", 0.7654, 0.4025, 0.3227], ["N", 0.8149, 0.3947, 0.7051], ["O", 0.7419, 0.8103, 0.5292], ["N", 0.7601, 0.9016, 0.3383], ["O", 0.1759, 0.9869, 0.3593], ["O", 0.9226, 0.9068, 0.9609], ["O", 0.465, 0.9501, 0.509], ["O", 0.3597, 0.3781, 0.0109], ["Ge", 0.2701, 0.5606, 0.4863], ["N", 0.0234, 0.5524, 0.0976], ["Ge", 0.4647, 0.6589, 0.3047], ["Ge", 0.832, 0.754, 0.6416], ["Ge", 0.8709, 0.2803, 0.2893], ["O", 0.6507, 0.2077, 0.7201], ["O", 0.7498, 0.5485, 0.53], ["Ge", 0.8992, 0.3895, 0.8323], ["Ge", 0.7248, 0.525, 0.6732], ["O", 0.9165, 0.8488, 0.7204], ["O", 0.3888, 0.551, 0.8487], ["O", 0.219, 0.695, 0.7672], ["O", 0.1184, 0.9773, 0.0904], ["O", 0.0463, 0.5981, 0.6634], ["O", 0.4003, 0.7471, 0.2023], ["O", 0.8382, 0.6801, 0.0138], ["O", 0.3555, 0.5954, 0.3685], ["O", 0.0799, 0.1098, 0.5135], ["Al", 0.9924, 0.853, 0.8483], ["Al", 0.0651, 0.6981, 0.5634], ["O", 0.5667, 0.3914, 0.8984], ["N", 0.8102, 0.3571, 0.9539], ["Ge", 0.8723, 0.0002, 0.3219], ["N", 0.8953, 0.6803, 0.2754], ["Al", 0.307, 0.2298, 0.6496], ["O", 0.5654, 0.5517, 0.2767], ["Al", 0.816, 0.4303, 0.4633], ["Al", 0.0832, 0.9127, 0.2461], ["Ge", 0.8689, 0.259, 0.0588], ["Al", 0.646, 0.4313, 0.2313], ["N", 0.5831, 0.4734, 0.7037], ["O", 0.4094, 0.1084, 0.3074], ["O", 0.1602, 0.6628, 0.4608], ["O", 0.4747, 0.2113, 0.8695], ["Al", 0.5956, 0.8519, 0.5125], ["Ge", 0.3893, 0.0842, 0.8542], ["O", 0.1797, 0.48, 0.8641], ["Ge", 0.1091, 0.3841, 0.3997], ["Ge", 0.1852, 0.1427, 0.399], ["O", 0.1169, 0.8536, 0.5966]]}, "run_times": ["r²SCAN and HSE06 on the channel's crystal in our DFT code (4 atoms): 11 s on 16 vCPUs (Intel Xeon).", "melt, quench and vibrations of the glass with PET-MAD, 6 runs (119 atoms): 2,036 to 2,453 s each on 4 vCPUs (AMD EPYC).", "r²SCAN relaxation of the glass in our DFT code, 6 runs (119 atoms): 156 to 549 s each on 16 vCPUs (AMD EPYC, Intel Xeon).", "levels of the glass in our DFT code, once with HSE06 and twice with dielectric-dependent PBE0, 6 runs (119 atoms): 254 to 769 s each on 16 vCPUs (AMD EPYC, Intel Xeon).", "melt and quench of the insulator on the channel with PET-MAD, 10 runs (306 atoms): 815 to 2,734 s each on 16 vCPUs (AMD EPYC, Intel Xeon).", "r²SCAN relaxation of the stack in our DFT code, 10 runs (396 atoms): 399 to 2,126 s each on 16 vCPUs (AMD EPYC, Intel Xeon)."]}